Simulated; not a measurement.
{"formula": "HfPt", "space_group": "Pnma", "property": "plasma frequency and Fermi velocity", "method": {"name": "r²SCAN", "program": "The DFT code and BoltzTraP2 26.3.1", "known_error": "In our tests on 28 metals, its plasma frequencies missed the measured ones by 13% in the median and were mostly too high, most of all in the magnets Fe and FeSn, at 1.7 and 2.6 times the measured."}, "notes": ["BoltzTraP2 interpolated the bands from 1568 irreducible k-points. The sums over the Fermi surface are at 300 K, without spin–orbit coupling. The plasma frequency is Drude's, unscreened. All electrons are taken to have one mean free path λ, which isn't calculated. Correlations that make electrons heavier are left out."], "structure": {"cell": {"a": 6.302, "b": 4.362, "c": 5.424}, "sites": [["Hf", "4c", 0.1764, 0.25, 0.1441], ["Pt", "4c", 0.045, 0.25, 0.6631]], "relaxed_in": "r²SCAN", "starting_structure": "a calculated one from the Alexandria database"}, "values": {"plasma_frequency_eV": 3.3, "rms_fermi_velocity_1e5_m_per_s": 3.62, "resistivity_times_mean_free_path_1e-16_ohm_m2": 17.8, "lowest_plasma_frequency_eV": 3.08, "highest_plasma_frequency_eV": 3.63, "resistivity_times_mean_free_path_along_best_axis_1e-16_ohm_m2": 15.7, "resistivity_times_mean_free_path_along_worst_axis_1e-16_ohm_m2": 19.5}, "ground_state": {"method": "r²SCAN", "program": "dft", "energy_above_hull_meV_per_atom": 20, "magnetic_order": "none"}, "notes_on_the_results": {"notes": ["The plasma frequency is 3.63 eV along a, 3.15 along b and 3.08 along c, with a root mean square of 3.30. On their own k-mesh, these sums have 0.59 states per eV and atom at the Fermi level.", "The resistivity times λ is 15.7 × 10⁻¹⁶ Ω m² along a, 18.6 along b and 19.5 along c, with a harmonic mean of 17.8.", "The remaining notes are on the crystal's structure and ground state.", "The crystal lies 20 meV per atom above another structure of this formula, one from the Materials Project in space group Cmcm."]}, "run_times": {"this_property": ["r²SCAN single point with band energies (8 atoms, 300 k-points, bands at 96 k-points): 31 s on 4 vCPUs (Intel Xeon).", "r²SCAN single point with band energies, 6 runs (8 atoms, 300 k-points): from 9 s (bands at 576 k-points) to 37 s (bands at 1,568 k-points) on 16 vCPUs, summing to 2.3 min.", "BoltzTraP2, band interpolation and Boltzmann transport, 4 runs (8 atoms, 4 bands): from 4 s (240 irreducible k-points) to 17 s (1,568 irreducible k-points) on 4 vCPUs (AMD EPYC), summing to 32 s.", "Together these used 42 vCPU-minutes."]}}